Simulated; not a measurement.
{"formula": "Bi3Al5O12", "space_group": "Ia-3d", "property": "doping limits", "method": {"name": "r²SCAN supercells of the charged native defects, at one k-point, corrected for their size, and set against HSE06's band edges", "program": "VASP 6.6.1, with our DFT code for the band edges and the permittivity, and pydefect 0.10.1 for the correction", "known_error": "Where two crystals' limits differed by 0.75 eV or more, the one with the lower value had reached the higher measured carrier density in 26 of 26 p-type pairs, mostly against three oxides, and 36 of 47 n-type ones, and in wide gaps the limits can be too hopeful by 0.7 eV or more."}, "notes": ["The limits are from vacancies of Bi, Al and O; interstitial Bi, Al and O; the antisites O on Al, O on Bi, Al on O, Bi on O and Bi on Al. Net charges are in brackets, with any spin. With its electrons paired, each is taken at its usual charges, or, if it has none, at growing charges of both signs, up to one that is too great for it, and beyond 4 only as far as its ions' full charges lead. Unpaired electrons are tried where one of those states has a level for them. A listed state needn't be the defect's stable one anywhere in the gap, and at a high charge may include carriers that the host traps beside it. The supercell has 80 atoms, and its images lie 10.6 Å apart. There, at one mean-value k-point, away from Γ, VASP relaxed 93 defect structures with PBEsol, and then, with r²SCAN, each defect's best at each charge that it held. A relaxation stops, often at its first step in the second functional, once it is predicted to gain under 4 meV more in the first or 8 meV in the second, and that gain is counted. One that runs out of steps may have up to 50 meV left. The size correction (after Kumagai and Oba) uses a static permittivity of 35.", "A limit is the Fermi level at which the first of these native defects costs nothing, and says nothing of whether a dopant dissolves or is shallow.", "The remaining notes are on the crystal's structure and ground state.", "With spin–orbit coupling a gap in r²SCAN is usually too narrow, so it needn't be nearer the real one than the gap without."], "caution": "Some of these results are doubtful; see the notes after them.", "values": {"host_band_gap_eV": 4.36, "p_type_limit_above_valence_band_eV": 0.47, "n_type_limit_below_conduction_band_eV": 1.88, "growth_for_these_limits": "the best for each doping"}, "structure": {"cell": {"a": 12.269}, "sites": [["Bi", "24c", 0.125, 0, 0.25], ["Al", "16a", 0, 0, 0], ["Al", "24d", 0.375, 0, 0.25], ["O", "96h", 0.0343, 0.0464, 0.6468]], "relaxed_in": "r²SCAN", "starting_structure": "a calculated one from the Alexandria database"}, "ground_state": {"method": "r²SCAN", "program": "our DFT code", "energy_above_hull_meV_per_atom": 59, "magnetic_order": "none"}, "notes_on_the_results": {"notes": ["Aligned by the mean electrostatic potential, HSE06's valence-band top lies 0.57 eV below r²SCAN's, and its conduction-band bottom 0.14 eV above r²SCAN's, whose gap is 3.65 eV with the supercell's settings. These values leave out spin–orbit coupling, which narrows the ground state's gap by 0.53 eV. The chemical potentials are bounded by the crystal's competing phases, calculated in our DFT code with r²SCAN at 0 K, and by O₂ at 1000 K and 1 bar, with free energies from CODATA and the NIST-JANAF tables. Any lower form of its own formula is ignored. These energies put the crystal 59 meV per atom above its competing phases of other formulas, so it is taken as level with them, which narrows the chemical potentials' range or fixes them. No growth is in equilibrium with so unstable a crystal. Its own atoms' chemical potentials are on average 0.06 eV higher than those that are used, and one element's may be many times that, which could shift a limit either way.", "p-type limit: 0.47 eV, counted from the valence-band top into the gap. With the Fermi level there, Bi on Al (2+) costs nothing. This is with chemical potentials, counted from the elements at 0 K, of −1.56 eV for Bi, −6.73 eV for Al and −1.10 eV for O, in equilibrium with O₂ gas at 1000 K and 1 bar, solid Bi₂O₃ from the Materials Project and solid Bi₂Al₄O₉ from the Materials Project.", "In that growth, with the Fermi level at the valence-band top, the formation energies, in the order in which the donors would pin it, are −0.94 eV for Bi on Al (2+), −0.37 eV for the O vacancy (2+), −0.66 eV for Bi on O (5+), 0.31 eV for interstitial Al (3+), 0.52 eV for Al on O (5+), 1.16 eV for interstitial Bi (5+), 1.22 eV for Bi on O (4+, spin 1/2), 1.90 eV for interstitial Bi (4+, spin 1/2), 0.51 eV for Bi on Al (+, spin 1/2), 3.25 eV for Al on O (4+, spin 1/2), 2.76 eV for interstitial Bi (3+), 3.21 eV for Bi on O (3+), 4.97 eV for Al on O (3+), 3.44 eV for interstitial Al (2+, spin 1/2), 5.54 eV for O on Al (3+), 2.42 eV for the O vacancy (+, spin 1/2), 5.29 eV for interstitial Bi (2+, spin 1/2), 5.73 eV for O on Al (2+, spin 1/2), 6.28 eV for Bi on O (2+, spin 1/2), 8.16 eV for Al on O (2+, spin 1/2), 5.23 eV for O on Al (+), 9.03 eV for Bi on O (+) and 11.26 eV for Al on O (+). Where a defect costs more at a greater charge, by these energies it never takes that charge with the Fermi level in the gap. Bi on Al (2+) has 6 O at 2.08 Å, where Al had 6 O at 1.93 Å.", "n-type limit: 1.88 eV, counted from the conduction-band bottom into the gap. With the Fermi level there, the Al vacancy (3−) costs nothing. This is with chemical potentials, counted from the elements at 0 K, of 0.00 eV for Bi, −5.17 eV for Al and −2.14 eV for O, in equilibrium with elemental Bi, solid Bi₂O₃ from the Materials Project and solid Bi₂Al₄O₉ from the Materials Project.", "In that growth, with the Fermi level at the conduction-band bottom, the formation energies, in the order in which the acceptors would pin it, are −5.65 eV for the Al vacancy (3−), −5.08 eV for the Bi vacancy (3−), −6.32 eV for O on Bi (5−), −4.90 eV for O on Al (5−), −3.84 eV for O on Al (4−, spin 1/2), −1.86 eV for interstitial O (2−), −3.48 eV for O on Bi (4−, spin 1/2), −2.58 eV for interstitial O (3−, spin 1/2), −1.50 eV for the Al vacancy (2−, spin 1/2), −1.54 eV for O on Al (3−), 0.14 eV for O on Bi (3−), 1.29 eV for O on Al (2−, spin 1/2), 2.52 eV for O on Bi (2−, spin 1/2), 5.55 eV for Bi on O (4−, spin 1/2), 1.52 eV for interstitial O (−, spin 1/2), 5.96 eV for Bi on O (3−), 9.06 eV for Al on O (3−), 6.99 eV for Bi on O (2−, spin 1/2), 9.73 eV for Al on O (2−, spin 1/2), 5.01 eV for O on Al (−), 6.78 eV for O on Bi (−), 7.50 eV for Bi on O (−) and 10.40 eV for Al on O (−). For a lower form of O on Al (5−) there is only a rough estimate from PBEsol, by which it would pin the Fermi level later. Around the Al vacancy (3−), its 4 nearest O (at first 1.78 Å away) move about 0.25 Å outwards.", "HSE06 often falls short in a gap this wide. DD-RSH-CAM, a hybrid whose exact exchange follows the crystal's screening in r²SCAN, puts the band edges 5.2 eV apart, by our DFT code and without spin–orbit coupling. In oxides that is often 0.5 eV or more too wide. With its edges in place of HSE06's, the same defects would give a p-type limit of 1.05 eV and an n-type limit of 2.13 eV. In our tests on four oxides and nitrides, published n-type limits lay within about 0.2 eV of DD-RSH-CAM's, and three p-type ones between the two hybrids'.", "O on Al (4+) and O on Bi (+) are left out, since each doesn't hold that charge here, and takes electrons from the valence band or from distant atoms. Whether a defect holds a charge was tested only in PBEsol or r²SCAN, so a state that is left out might be held with the Fermi level between r²SCAN's band edge and HSE06's. The p-type limit lies beyond r²SCAN's own band edge, so such a state could pin the Fermi level sooner. A hole or an electron in a wide orbital that is made of a band's own states is taken to move with that band's edge from r²SCAN to HSE06. The formation energies above include that change, which is 1.14 eV for O on Al (3+), 1.14 eV for O on Al (2+, spin 1/2), 0.57 eV for the Al vacancy (2−, spin 1/2), 1.14 eV for O on Bi (−) and 0.57 eV for O on Bi (2−, spin 1/2).", "The remaining notes are on the crystal's structure and ground state.", "The ground state's band edges weren't searched for again with spin–orbit coupling, so its gap with that may be too wide.", "Without spin–orbit coupling, a wide gap in r²SCAN of an oxide of Bi is typically within about 10% of the measured edge of absorption."]}, "run_times": {"this_property": ["Our DFT code, r²SCAN single point (80 atoms, 3×3×3 k-mesh): 10 s on 16 vCPUs (AMD EPYC).", "Our DFT code, HSE06 single point (80 atoms, 2×2×2 k-mesh): 2.2 min on 32 vCPUs (AMD EPYC).", "Our DFT code, r²SCAN single point with band energies (80 atoms, 3×3×3 k-mesh, bands at 4 k-points): 12 s on 16 vCPUs (AMD EPYC).", "Our DFT code, r²SCAN DFPT Γ-point phonons, permittivity and Born charges with their ground state (80 atoms, 3×3×3 k-mesh, further k-points of its own for the field's response): 4.6 min on 16 vCPUs (AMD EPYC).", "pydefect, finite-size charge corrections, 139 runs: 2 to 4 s each on 4 vCPUs, summing to 5.3 min.", "Our DFT code, r²SCAN DFPT permittivity and Born charges with their ground state (80 atoms, 3×3×3 k-mesh, further k-points of its own for the field's response): 60 s on 16 vCPUs (AMD EPYC).", "Our DFT code, RPA@r²SCAN dielectric matrix at one q-point with its ground state (80 atoms, 1 k-point, 3,852 empty bands, 100 eV screening cutoff): 4.5 min on 16 vCPUs (AMD EPYC).", "Our DFT code, DD-RSH-CAM single point (80 atoms, 2×2×2 k-mesh): 2.7 min on 32 vCPUs (Intel Xeon).", "Its runs, timed or not, include those on the perfect crystal, and any on an element, but not those behind its hull of competing phases."]}}